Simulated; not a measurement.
{"formula": "Ag2Al2Te3S", "space_group": "C2", "property": "point defect", "of": {"defect": "Sr on Ag's site"}, "method": {"name": "HSE06 supercell at one k-point, with the atoms held where r²SCAN+rVV10 left them after a search in PBEsol, and corrected for its size", "program": "VASP 6.6.1, with our DFT code for the band gap and the permittivities, and pydefect 0.10.1 for the correction", "known_error": "Twenty donors' levels were 0.13 eV from measured ones on average, but the eight deeper than 0.1 eV were 0.3 off and the worst 1.2."}, "notes": ["Charges from +1 to −1 were calculated, in a supercell of 48 atoms whose images lie 11.5 Å apart. There, at one mean-value k-point, away from Γ, VASP relaxed eleven defect structures with PBEsol, and then, with r²SCAN+rVV10, the best at each charge that the defect held. A relaxation stops, often at its first step in the second functional, once it is predicted to gain under 4 meV more in the first or 8 meV in the second, and that gain is counted. One that runs out of steps may have up to 50 meV left. The size correction (after Kumagai and Oba) uses a static permittivity of 8.9 to 9.5 by axis.", "This Sr has its usual valence at a charge of +1, so at −1 the last electrons may be trapped on the host's atoms beside it. Only the nearest neighbours are listed, so longer bonds may be left out.", "The remaining notes are on the crystal's structure and ground state.", "r²SCAN+rVV10 puts Cu's and Ag's filled d levels too high, so such a compound's gap is typically 0.6 to 1.1 eV too narrow, and can close."], "caution": "Some of these results are doubtful; see the notes after them.", "structure": {"cell": {"a": 12.931, "b": 6.252, "c": 6.12, "beta": 116.75}, "sites": [["Ag", "4c", 0.1121, 0, 0.8313], ["Al", "4c", 0.1183, 0.4647, 0.3849], ["Te", "2a", 0, 0.7032, 0], ["Te", "4c", 0.2476, 0.2207, 0.2635], ["S", "2b", 0, 0.2751, 0.5]], "relaxed_in": "r²SCAN+rVV10", "starting_structure": "a calculated one, made by putting other elements into a structure from the Materials Project or the Crystallography Open Database and relaxing it with the learned potential PET-OMat"}, "values": {"host_band_gap_eV": 2.15, "stable_charges": [1, -1], "transition_levels": [{"charges": "+1/-1", "above_valence_band_eV": 1.99, "below_conduction_band_eV": 0.16}]}, "ground_state": {"method": "r²SCAN+rVV10", "program": "our DFT code", "energy_above_hull_meV_per_atom": 37, "magnetic_order": "none"}, "notes_on_the_results": {"notes": ["VASP then ran HSE06 on three of the defect's structures and on the perfect cell, with the atoms held. Those are the states that were stable in r²SCAN or might become so, and the hybrid hasn't tested any other charge. The valence-band top is the perfect cell's highest level, moved by r²SCAN's step from its k-point to the true top, and the gap of 2.2 eV is HSE06's by our DFT code. These values leave out spin–orbit coupling, which narrows the ground state's gap by 0.09 eV.", "As the Fermi level rises through the gap, the defect's charge goes from +1 to −1. (+1/−1) lies 1.99 eV above the valence-band top and 0.16 eV below the conduction-band bottom. It takes more than one electron at once (negative U), and there the charge 0 lies 0.13 eV higher by a hydrogen-like estimate.", "Counting from the valence-band top, the study from r²SCAN+rVV10's energies, in the same gap, has (+1/−1) at 1.93 eV.", "At a charge of +1, it has 1 S at 2.79 Å and 3 Te at 3.10 to 3.23 Å, where Ag had 1 S at 2.55 Å and 3 Te at 2.76 to 2.82 Å, and lies 0.7 Å off the site. At a charge of −1, it has 1 S at 2.85 Å, 4 Te at 3.12 to 3.57 Å, 1 Al at 3.31 Å and 1 Ag at 3.33 Å, where Ag had 1 S at 2.55 Å and 3 Te at 2.76 to 2.82 Å, and lies 1.0 Å off the site, and one S atom has moved 0.8 Å away from the defect's site.", "At a charge of −1 at least one starting structure didn't settle, or rearranged the whole cell, and is left out."]}, "run_times": {"this_property": ["Our DFT code, r²SCAN single point, 2 runs (8 atoms): 8 s (48 k-points) and 11 s (180 k-points) on 4 vCPUs.", "Our DFT code, r²SCAN single point with band energies, 3 runs (8 atoms): from 8 s (48 k-points, bands at 5 k-points) to 20 s (48 k-points, bands at 106 k-points) on 4 vCPUs, summing to 36 s.", "Our DFT code, HSE06 single point with band energies (8 atoms, 50 k-points, bands at 4 k-points): 2.2 min on 16 vCPUs (AMD EPYC).", "Our DFT code, r²SCAN DFPT Γ-point phonons, permittivity and Born charges with their ground state (8 atoms, 72 k-points, further k-points of its own for the field's response): 76 s on 16 vCPUs (Intel Xeon).", "pydefect, finite-size charge corrections, 15 runs: 2 to 3 s each on 4 vCPUs, summing to 35 s.", "Its runs, timed or not, include those on the perfect crystal, and the semilocal search for the defect's structures."]}}